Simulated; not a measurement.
{"formula": "Ca2SnMoO6", "space_group": "P2_1/c", "property": "magnetic ordering temperature, exchange couplings and magnons", "method": {"name": "r²SCAN fit to collinear orders' energies, with a classical Monte Carlo", "program": "The DFT code and UppASD 6.0.2", "known_error": "On insulators in our tests, it came within a quarter of the measured ordering temperature for 8 of 17, and was mostly too high."}, "notes": ["The couplings are from the energies of collinear orders, with the relaxed crystal held. 17 runs were made, in cells of up to 40 atoms. The k-meshes have 36 to 72 points.", "The Curie–Weiss temperature is much rougher than an ordering temperature, and can have the wrong sign where couplings compete.", "A coupling's neighbours are the number of such pairs that an atom of its first site has, on average.", "With the same couplings, quantum spins S would have mean-field and Curie–Weiss temperatures (S + 1)/S times as large as these classical ones.", "The values leave out spin–orbit coupling.", "The remaining notes are on the crystal's structure and ground state.", "r²SCAN can choose the wrong magnetic order, or give one to a crystal that really has none."], "caution": "The crystal's structure or ground state is in some doubt; see the notes after the results.", "values": {"curie_temperature_K": 18, "mean_field_temperature_K": 26, "curie_weiss_temperature_K": 26, "model_keeps_the_order": true, "magnon_bandwidth_meV": 14, "spin_wave_stiffness_meV_Å2": 23, "exchange_stiffness_pJ_per_m": 0.15, "mean_spins_with_what_they_induce_μB": {"Mo": 2.0}, "chief_couplings": [{"pair": "Mo–Mo", "distance_Å": 5.46, "neighbours": 2, "J_meV": 1.01}, {"pair": "Mo–Mo", "distance_Å": 5.54, "neighbours": 4, "J_meV": 1.24}, {"pair": "Mo–Mo", "distance_Å": 5.57, "neighbours": 4, "J_meV": -0.21}, {"pair": "Mo–Mo", "distance_Å": 5.71, "neighbours": 2, "J_meV": 0.32}]}, "structure": {"cell": {"a": 5.463, "b": 5.714, "c": 9.493, "beta": 124.65}, "sites": [["Ca", "4e", 0.2653, 0.0546, 0.7497], ["Sn", "2a", 0, 0, 0], ["Mo", "2d", 0.5, 0, 0.5], ["O", "4e", 0.1536, 0.0389, 0.2548], ["O", "4e", 0.2519, 0.6975, 0.05], ["O", "4e", 0.3552, 0.1972, 0.0544]], "relaxed_in": "r²SCAN", "starting_structure": "a calculated one from the Alexandria database"}, "ground_state": {"method": "r²SCAN", "program": "dft", "energy_above_hull_meV_per_atom": 87, "magnetic_order": "ferromagnetic"}, "notes_on_the_results": {"notes": ["They are fitted to E = −Σ J e·e over pairs of unit vectors, so a positive J favours parallel spins. There are 6 couplings, out to 7.9 Å, which take in those of longer bonds. Of the couplings, 2 are too small to tell from none, and taken as none. The fit misses the energies by 0.04 meV per spin, where those energies span 7.0 meV per spin.", "All of one atom's couplings add up to: Mo +6.76 meV.", "In the model this order is stable against every small turn, so no spiral, canting or other order lies lower.", "The magnons are from linear spin-wave theory without anisotropy. Their stiffness is the geometric mean of three principal values that run from 6.8 to 69 meV Å².", "The remaining notes are on the crystal's structure and ground state.", "Without a U, the gap in r²SCAN of a compound with moments on an open d shell can be several times too narrow."]}, "run_times": {"this_property": ["r²SCAN single point, 17 runs (spin-polarised): from 11 s (20 atoms, 72 k-points) to 59 s (40 atoms, 48 k-points) on 16 vCPUs, summing to 6.8 min.", "UppASD, classical Heisenberg Monte Carlo temperature scan with the model's ground state and spin waves (2 spins and 12 couplings per cell, supercells of some thousands of spins): 24 s on 16 vCPUs (AMD EPYC).", "Together these used 1.9 vCPU-hours."]}}